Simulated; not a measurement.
{"formula": "RaYbAgS3", "space_group": "C2/m", "property": "Bader charges", "method": {"name": "r²SCAN, with Bader's analysis of the density", "program": "our DFT code", "known_error": "In our tests on over 100 crystals, our DFT code's and VASP's mean charges of an element differed by 0.01 e in the median, and by about 0.3 e at most, in perchlorates, where our DFT code's match a calculation with all the electrons."}, "notes": ["Sites are numbered by element in the order of the structure's list, and are given only where an element's atoms differ by 0.05 e or more.", "A Bader charge is not an oxidation state: in a salt it's usually smaller, and in an alloy it also counts how the atoms share the space.", "Our own script averages the atoms' charges, and gives any maximum of the density on a bond between two like atoms of a non-metal or metalloid to those atoms.", "Electrons between the atoms, as in an electride, count as an atom's unless the density has a maximum there.", "The values leave out spin–orbit coupling.", "The remaining notes are on the crystal's structure and ground state.", "Nearly all the compounds of Ra from which the hull is built are copies of like elements' compounds, so a missing competing phase is likelier than usual.", "r²SCAN binds trivalent Yb too weakly, by about 0.6 eV for each Yb atom beyond its usual error, and divalent YbCl₂ by 0.4, in our tests against measurement. It also puts Yb's filled 4f levels too high, which narrows the gap of a compound of divalent Yb or closes it.", "r²SCAN can give a metal moments that are too large, or that the real one lacks, and can choose the wrong order."], "caution": "The crystal's structure or ground state is in some doubt; see the notes after the results.", "values": {"mean_charges_e": {"Ag": 0.44, "Ra": 1.5, "Yb": 1.83, "S": -1.26}, "charges_of_unlike_sites_e": {"S1": -1.17, "S2": -1.06, "S3": -1.32, "S4": -1.34}, "mean_basin_volumes_Å3": {"Ag": 21.0, "Ra": 29.5, "Yb": 15.0, "S": 28.6}}, "structure": {"cell": {"a": 17.377, "b": 4.119, "c": 8.708, "beta": 103.65}, "sites": [["Ag", "4i", 0.0066, 0, 0.7033], ["Ra", "4i", 0.3605, 0, 0.9316], ["Yb", "4i", 0.3363, 0, 0.4234], ["S", "2a", 0, 0, 0], ["S", "2d", 0, 0.5, 0.5], ["S", "4i", 0.1681, 0, 0.7889], ["S", "4i", 0.1718, 0, 0.3711]], "relaxed_in": "r²SCAN", "starting_structure": "a guess, made by putting other elements into another crystal's structure, with its cell estimated from like compounds, by learned potentials and a fit to DFT's volumes"}, "ground_state": {"method": "r²SCAN", "program": "our DFT code", "energy_above_hull_meV_per_atom": 5, "magnetic_order": "ferromagnetic", "kind_of_order_is_decided_in_this_method": false}, "notes_on_the_results": {"notes": ["The remaining notes are on the crystal's structure and ground state.", "The magnetic order is undecided, since the lowest states are too close to rank with confidence.", "With an open 4f shell on Yb, the crystal may really have a gap: in our tests r²SCAN left none in NaYbS₂, to which HSE06 gave 2.2 eV."]}, "run_times": {"this_property": ["Our DFT code, r²SCAN single point with Bader charges (12 atoms, 288 k-points, spin-polarised): 5.1 min on 16 vCPUs (Intel Xeon)."]}}